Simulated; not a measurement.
{"formula": "NiIr2Pd", "space_group": "R-3m", "property": "Mössbauer parameters", "of": {"nucleus": "193Ir"}, "method": {"name": "r²SCAN", "program": "dft", "known_error": "These runs use the DFT code's usual PAW data, as the ground state did."}, "notes": ["The hyperfine field rests on the calculated magnetic order, leaves out its orbital and dipolar parts, which can be as large, and isn't given as a value. It has hardly been tested at this nucleus, and may be several times off.", "Spin–orbit coupling is left out, which can move the gradients at and beside Ir. In our tests it moved some heavy elements' by next to nothing, and Bi's in Bi₂Se₃ by over half.", "The gradients are those of the magnetic state, whose order, uneven filling of the orbitals or slight distortion can give a site a gradient or an asymmetry that the structure's symmetry forbids.", "The remaining notes are on the crystal's structure and ground state.", "r²SCAN can give a metal moments that are too large, or that the real one lacks, and can choose the wrong order."], "structure": {"cell": {"a": 2.697, "c": 25.849}, "sites": [["Ni", "3a", 0, 0, 0], ["Ir", "6c", 0, 0, 0.2554], ["Pd", "3b", 0, 0, 0.5]], "relaxed_in": "r²SCAN", "starting_structure": "a calculated one from the Alexandria database"}, "values": {"sites": {"Ir": {"isomer_shift_mm_per_s": 0.47, "quadrupole_splitting_mm_per_s": 0.84, "Vzz_1e21_V_per_m2": 5.42, "asymmetry": 0, "Vzz_axis": "along c", "contact_hyperfine_field_T": null}}}, "ground_state": {"method": "r²SCAN", "program": "dft", "energy_above_hull_meV_per_atom": 80, "magnetic_order": "ferromagnetic"}, "notes_on_the_results": {"notes": ["The parameters are for atoms at rest. Velocities are for the γ ray of 73 keV. The splitting has the sign of eQVzz, for the ground level's tabulated quadrupole moment Q of +751 mb (Stone, IAEA, INDC(NDS)-0833, 2021).", "At Ir the calculation gives a contact hyperfine field of −16.1 T, counted as positive along the crystal's net spin moment.", "By Löwdin's projections in the DFT code, Ir's d orbitals hold 7.93 electrons, and dxy + dx²−y² − (dxz + dyz)/2 − dz² is −0.14, with z along the axis of Vzz. These counts move charge from anions to cations, so they compare only between sites with like neighbours, and to about 0.03 electron. A positive imbalance makes Vzz more positive, but uneven p orbitals, which aren't counted, often outweigh it.", "The isomer shift is against Ir metal, from the density at the nucleus by a straight line that is fitted to the measured shifts of 7 sites. So few sites make the known error itself unsure, and five of them are complex ions, which we calculated in salts of our own choice."]}, "run_times": {"this_property": ["r²SCAN single point with electric field gradients (4 atoms, 21,296 k-points, spin-polarised): 73 s on 16 vCPUs (Intel Xeon).", "r²SCAN single point with electric field gradients on a coarser k-mesh as a check (4 atoms, 8,192 k-points, spin-polarised): 72 s on 16 vCPUs (Intel Xeon).", "r²SCAN single point (4 atoms, 6,272 k-points, spin-polarised): 27 s on 16 vCPUs (AMD EPYC).", "Together these used 46 vCPU-minutes."]}}